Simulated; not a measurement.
{"formula": "V12IrSi3", "space_group": "Pmmm", "property": "Bader charges", "method": {"name": "r²SCAN, with Bader's analysis of the density", "program": "our DFT code", "known_error": "In our tests on over 100 crystals, our DFT code's and VASP's mean charges of an element differed by 0.01 e in the median, and by about 0.3 e at most, in perchlorates, where our DFT code's match a calculation with all the electrons."}, "notes": ["Sites are numbered by element in the order of the structure's list, and are given only where an element's atoms differ by 0.05 e or more.", "A Bader charge is not an oxidation state: in a salt it's usually smaller, and in an alloy it also counts how the atoms share the space.", "Our own script averages the atoms' charges, and gives any maximum of the density on a bond between two like atoms of a non-metal or metalloid to those atoms.", "Electrons between the atoms, as in an electride, count as an atom's unless the density has a maximum there.", "The values leave out spin–orbit coupling."], "values": {"mean_charges_e": {"V": 0.57, "Ir": -2.39, "Si": -1.47}, "charges_of_unlike_sites_e": {"V1": 0.62, "V2": 0.52, "V3": 0.65, "V4": 0.48, "V5": 0.56}, "mean_basin_volumes_Å3": {"V": 11.0, "Ir": 21.8, "Si": 17.7}}, "structure": {"cell": {"a": 4.695, "b": 4.696, "c": 9.399}, "sites": [["V", "2m", 0, 0.2489, 0], ["V", "2n", 0, 0.2467, 0.5], ["V", "2s", 0.5, 0, 0.1211], ["V", "2s", 0.5, 0, 0.3703], ["V", "4x", 0.2488, 0.5, 0.2524], ["Ir", "1f", 0.5, 0.5, 0], ["Si", "1h", 0.5, 0.5, 0.5], ["Si", "2q", 0, 0, 0.2521]], "relaxed_in": "r²SCAN", "starting_structure": "a calculated one from the Alexandria database"}, "ground_state": {"method": "r²SCAN", "program": "our DFT code", "energy_above_hull_meV_per_atom": 3, "magnetic_order": "none"}, "run_times": {"this_property": ["Our DFT code, r²SCAN single point with Bader charges (16 atoms, 448 k-points): 24 s on 16 vCPUs (AMD EPYC)."]}}